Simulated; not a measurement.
{"formula": "Mg3In2Sn", "space_group": "Cmmm", "property": "plasma frequency and Fermi velocity", "method": {"name": "r²SCAN", "program": "The DFT code and BoltzTraP2 26.3.1", "known_error": "In our tests on 28 metals, its plasma frequencies missed the measured ones by 13% in the median and were mostly too high, most of all in the magnets Fe and FeSn, at 1.7 and 2.6 times the measured."}, "notes": ["BoltzTraP2 interpolated the bands from 1640 irreducible k-points. The sums over the Fermi surface are at 300 K, without spin–orbit coupling. The plasma frequency is Drude's, unscreened. All electrons are taken to have one mean free path λ, which isn't calculated. Correlations that make electrons heavier are left out."], "caution": "The crystal's structure or ground state is in some doubt; see the notes after the results.", "values": {"plasma_frequency_eV": 8.19, "rms_fermi_velocity_1e5_m_per_s": 12.8, "resistivity_times_mean_free_path_1e-16_ohm_m2": 9.8, "lowest_plasma_frequency_eV": 7.8, "highest_plasma_frequency_eV": 8.76, "resistivity_times_mean_free_path_along_best_axis_1e-16_ohm_m2": 9.05, "resistivity_times_mean_free_path_along_worst_axis_1e-16_ohm_m2": 10.4}, "structure": {"cell": {"a": 5.315, "b": 15.973, "c": 3.298}, "sites": [["Mg", "2a", 0, 0, 0], ["Mg", "4i", 0, 0.3379, 0], ["In", "4j", 0, 0.173, 0.5], ["Sn", "2c", 0.5, 0, 0.5]], "relaxed_in": "r²SCAN", "starting_structure": "a calculated one from the Alexandria database"}, "ground_state": {"method": "r²SCAN", "program": "dft", "energy_above_hull_meV_per_atom": 96, "magnetic_order": "none"}, "notes_on_the_results": {"notes": ["The plasma frequency is 8.76 eV along c, 7.97 along a and 7.80 along b, with a root mean square of 8.19. On their own k-mesh, these sums have 0.37 states per eV and atom at the Fermi level.", "The resistivity times λ is 9.05 × 10⁻¹⁶ Ω m² along c, 10.1 along a and 10.4 along b, with a harmonic mean of 9.80.", "The remaining notes are on the crystal's structure and ground state.", "Another structure of this formula, one from Alexandria in space group P4/mmm, lies 27 meV per atom below the crystal."]}, "run_times": {"this_property": ["r²SCAN single point with band energies (6 atoms, 336 k-points, bands at 96 k-points): 13 s on 4 vCPUs (Intel Xeon).", "r²SCAN single point with band energies, 6 runs (6 atoms, 336 k-points): from 6 s (bands at 320 k-points) to 14 s (bands at 1,640 k-points) on 16 vCPUs, summing to 51 s.", "BoltzTraP2, band interpolation and Boltzmann transport, 4 runs (6 atoms): from 11 s (5 bands, 96 irreducible k-points) to 19 s (6 bands, 1,640 irreducible k-points) on 4 vCPUs (AMD EPYC), summing to 54 s.", "Together these used 18 vCPU-minutes."]}}